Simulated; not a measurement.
{"formula": "BaLa2NbN4", "space_group": "Cmcm", "property": "Bader charges", "method": {"name": "r²SCAN, with Bader's analysis of the density", "program": "our DFT code", "known_error": "In our tests on over 100 crystals, our DFT code's and VASP's mean charges of an element differed by 0.01 e in the median, and by about 0.3 e at most, in perchlorates, where our DFT code's match a calculation with all the electrons."}, "notes": ["Sites are numbered by element in the order of the structure's list, and are given only where an element's atoms differ by 0.05 e or more.", "A Bader charge is not an oxidation state: in a salt it's usually smaller, and in an alloy it also counts how the atoms share the space.", "Our own script averages the atoms' charges, and gives any maximum of the density on a bond between two like atoms of a non-metal or metalloid to those atoms.", "Electrons between the atoms, as in an electride, count as an atom's unless the density has a maximum there."], "structure": {"cell": {"a": 3.621, "b": 12.99, "c": 12.758}, "sites": [["Ba", "4c", 0, 0.0906, 0.25], ["La", "8f", 0, 0.371, 0.0346], ["Nb", "4c", 0, 0.8254, 0.25], ["N", "4a", 0, 0, 0], ["N", "4c", 0, 0.4035, 0.25], ["N", "8f", 0, 0.2593, 0.6286]], "relaxed_in": "r²SCAN", "starting_structure": "a calculated one from the Alexandria database"}, "values": {"mean_charges_e": {"Ba": 1.32, "La": 1.73, "Nb": 2.07, "N": -1.71}, "charges_of_unlike_sites_e": {"N1": -1.8, "N2": -1.73, "N3": -1.65}, "mean_basin_volumes_Å3": {"Ba": 26.6, "La": 20.8, "Nb": 12.3, "N": 17.4}}, "ground_state": {"method": "r²SCAN", "program": "our DFT code", "energy_above_hull_meV_per_atom": 90, "magnetic_order": "none"}, "run_times": {"this_property": ["Our DFT code, r²SCAN single point with Bader charges (16 atoms, 324 k-points): 15 s on 16 vCPUs (AMD EPYC)."]}}